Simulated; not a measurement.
{"formula": "Zr3N2", "space_group": "R-3c", "property": "optical response and colour of a metal", "method": {"name": "r²SCAN", "program": "dft", "known_error": "In our tests on 21 metals, its reflectance near 633 nm missed the measured one by 4 percentage points in the median, but by 19 to 28 in copper, TiN and AuAl₂, and in an earlier test by 38 in VN."}, "notes": ["The spectrum is that of independent particles, without local fields or spin–orbit coupling. The free electrons' damping isn't calculated, but taken as 0.1 eV. The transitions between bands are smeared by 0.1 eV, and their lifetimes, which would smooth peaks and dips, are left out.", "A reflectance is a flat surface's at normal incidence, and the colour is that of its mirror reflection in daylight. They and ε are means over polarisations. The film is free-standing and has that mean ε, and the sunlight is AM1.5G. The sphere is far smaller than the wavelength, and a value for a range is a mean over photon energy. The dip is the lowest clear local minimum from 390 to 750 nm, and its place is only rough.", "The lowest plasmon is taken as the first energy at which ε₁ rises through zero with an ε₂ under 2, or under 5 if that zero is sharp. The strongest peak of energy loss can lie far higher. Over 8 eV ε₁ often grazes zero, so the plasmon can be many eV wide, and another zero could have counted. Its energy hasn't been tested against measurement."], "values": {"unscreened_plasma_energy_of_free_electrons_eV": 3.07, "least_unscreened_plasma_energy_over_polarisations_eV": 2.69, "polarisation_of_plasmon_and_onset": "along c", "lowest_plasmon_eV": 13.64, "interband_onset_eV": null, "reflectance_percent": {"450 nm": 41, "550 nm": 39, "633 nm": 45, "650 nm": 47}, "permittivity_at_633_nm": {"ε1": 0.85, "ε2": 13}, "dip_in_reflectance": {"wavelength_nm": 530, "reflectance_percent": 38}, "interband_ε2": {"0.5 eV": 56, "0.75 eV": 40, "1 eV": 29, "1.25 eV": 23, "1.5 eV": 16, "2 eV": 12, "3 eV": 9.7, "5 eV": 9.2}, "colour_CIELAB": {"L*": 70, "a*": 5, "b*": 0, "C*": 5}, "sunlight_absorbed_by_an_opaque_piece_percent": 49, "daylight_through_a_10_nm_film_percent": 38, "width_of_hyperbolic_range_eV": 0.0, "absorption_of_a_small_sphere_in_water_um2_per_um3": {"400 to 700 nm": 18, "700 to 1350 nm": 7.0}, "mean_interband_ε2_from_800_to_2500_nm": 31}, "structure": {"cell": {"a": 5.646, "c": 15.712}, "sites": [["Zr", "18e", 0.3252, 0, 0.25], ["N", "12c", 0, 0, 0.1615]], "relaxed_in": "r²SCAN", "starting_structure": "a calculated one from the Materials Project"}, "ground_state": {"method": "r²SCAN", "program": "dft", "energy_above_hull_meV_per_atom": 31, "magnetic_order": "none"}, "notes_on_the_results": {"notes": ["The free electrons' plasma energy is 3.07 eV (2.7 across c and 3.7 along c). The plasmon is given for light polarised along c, where the crystal conducts best. That polarisation's ε₁ first rises through zero at 2.02 eV, but with an ε₂ of 11 that is too damped to count as a plasmon. The lowest zero that is sharp, or has little loss, is the plasmon at 13.64 eV.", "Up to 8 eV, the mean ε₂ of the transitions between bands has a local peak of 9.6 at 5.5 eV. For light polarised along c, the ε₂ of the transitions between bands is already over 1 at 0.3 eV, the lowest energy that is looked at, so no onset is given. A clear window, in which it stays under 1 just above the plasmon, is looked for only where the plasmon lies under 5 eV.", "At 633 nm, by axis, ε is 1.8 + 13i across c and −1.1 + 12i along c. Depending on the polarisation, it reflects 44% across c and 47% along c, a contrast of 3 points.", "Between 0.5 and 5 eV, a small sphere of it in water absorbs with its most prominent peak at 4.16 eV, where its cross-section for each volume is 41 μm² per μm³ and ε is 0.52 + 5.4i for the polarisation that absorbs most. The sphere's plasmon needs ε₁ near −3.5 and a small ε₂.", "From 3.11 eV to 4.08 eV, ε₁ is negative for one polarisation and positive for another, and that is the widest of several such stretches. But to count as hyperbolic it has to be larger in size than ε₂ in both, and no such range is 0.05 eV wide. Within that stretch it comes nearest at 3.68 eV, where ε is 4.3 + 9.8i across c and −1.3 + 8.6i along c.", "The remaining notes are on the crystal's structure and ground state.", "Another structure of this formula, one built by analogy with a form of Hf₃N₂, in space group R-3m, lies 16 meV per atom below the crystal."]}, "run_times": {"this_property": ["r²SCAN single point with independent-particle optics (10 atoms, 432 k-points, 75 empty bands): 19 min on 4 vCPUs (AMD EPYC)."]}}